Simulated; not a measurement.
{"formula": "HfTiFe2", "space_group": "Cmcm", "property": "magnetic ground state among collinear orders", "method": {"name": "r²SCAN", "program": "dft", "known_error": "On metals of V to Ni other than oxides and halides in our tests, it told rightly whether a magnet has a net moment or is an antiferromagnet in 82 of 96, made strong magnets' net moments 14% too large on average, and gave moments to 13 of 22 that have no magnetic order. Its competing phases and elements may have used any of our builds. Put on one zero, their energies agreed within 0.13 meV per atom in nine of ten, but about one magnetic run in fifty ended in another state."}, "notes": ["The values leave out spin–orbit coupling.", "r²SCAN puts the magnetic metals Cr, Fe and Co too low in energy beside many of their compounds, so one that has been made can seem unstable, most of all where that element is among its competing phases."], "values": {"magnetic_order": "none", "kind_of_order_is_decided_in_this_method": true, "net_moment_μB_per_formula_unit": 0.0}, "structure": {"cell": {"a": 6.076, "b": 8.613, "c": 4.277}, "sites": [["Hf", "4c", 0, 0.1288, 0.25], ["Ti", "4c", 0, 0.6203, 0.25], ["Fe", "8g", 0.2432, 0.3766, 0.25]], "relaxed_in": "r²SCAN", "starting_structure": "a calculated one from the Alexandria database"}, "ground_state": {"method": "r²SCAN", "program": "dft", "energy_above_hull_meV_per_atom": 71}, "notes_on_the_results": {"notes": ["No lower state came from starting with parallel or opposed spins."]}}